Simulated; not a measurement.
{"formula": "BaAu2In2", "space_group": "I4/mmm", "property": "relaxed structure and formation energy", "method": {"name": "r²SCAN", "program": "our DFT code", "known_error": "On alloys and other crystals with few anions or none in our tests, it missed measured formation enthalpies by 0.05 eV per atom and volumes by 1.5% on average. Its competing phases and elements may have used any of our builds. Put on one zero, their energies agreed within 0.13 meV per atom in nine of ten, but about one magnetic run in fifty ended in another state."}, "notes": ["A learned potential took the relaxation's first steps, and DFT finished it. No distortion of lower symmetry was looked for, except any that an order of spins or orbitals brings, so the crystal may be unstable against one.", "The values with spin–orbit coupling rest on a further run, with no atom moved. All the others leave it out. In our tests on six compounds, our DFT code and VASP differed by 0.01 eV per atom on average in the coupling's effect on the formation energy.", "The hull is built from a list of measured and predicted phases of these elements, in the same method. Most of those were relaxed by a learned potential and then loosely by DFT, which in a few left the potential's cell as it was.", "In our tests the cohesive energies of 22 transition metals missed by 0.4 eV per atom on average, and a compound carries its elements' errors in proportion.", "The states at the Fermi level are averaged over about 0.1 eV.", "The formation energy is relative to bcc Ba, fcc Au and tetragonal In."], "structure": {"cell": {"a": 4.642, "c": 12.181}, "sites": [["Ba", "2a", 0, 0, 0], ["Au", "4e", 0, 0, 0.3839], ["In", "4d", 0, 0.5, 0.25]], "relaxed_in": "r²SCAN", "before_relaxation": {"source": "a calculated one from the Alexandria database", "space_group": "I4/mmm", "cell": {"a": 4.667, "c": 12.459}, "sites": [["Ba", "2a", 0, 0, 0], ["Au", "4e", 0, 0, 0.386], ["In", "4d", 0, 0.5, 0.25]]}}, "values": {"formation_energy_eV_per_atom": -0.648, "energy_above_hull_meV_per_atom": 10, "cohesive_energy_eV_per_atom": 3.38, "band_gap_eV": 0.0, "states_at_fermi_level_per_eV_per_atom": 0.6, "unenhanced_sommerfeld_coefficient_mJ_per_K2_per_mol_of_atoms": 1.42, "density_g_per_cm3": 9.63, "volume_Å3_per_atom": 26.25, "magnetic_order": "none", "formation_energy_with_spin_orbit_eV_per_atom": -0.658, "band_gap_with_spin_orbit_eV": 0.0, "states_at_fermi_level_with_spin_orbit_per_eV_per_atom": 0.62, "dimensions_of_bonding": 3, "is_polar": false, "nearest_neighbours_Å": {"Au–Au": 2.83, "Au–In": 2.84, "Ba–Au": 3.57}, "neighbours": {"Ba": "8 Au at 3.57 Å and 8 In at 3.83 Å", "Au": "1 Au at 2.83 Å, 4 In at 2.84 Å and 4 Ba at 3.57 Å", "In": "4 Au at 2.84 Å, 4 In at 3.28 Å and 4 Ba at 3.83 Å [distorted cuboctahedron]"}, "lowest_mixture_of_other_formulas": [{"formula": "BaAu3In3", "space_group": "Pmmn", "share_of_atoms": 0.467, "formation_energy_eV_per_atom": -0.584, "structure_is_by_analogy": true}, {"formula": "BaAuIn3", "space_group": "I4mm", "share_of_atoms": 0.333, "formation_energy_eV_per_atom": -0.616, "structure_is_by_analogy": true}, {"formula": "BaAu2", "space_group": "P6/mmm", "share_of_atoms": 0.2, "formation_energy_eV_per_atom": -0.816, "structure_is_from": "the Materials Project"}], "energy_above_that_mixture_meV_per_atom": -7}, "measured": ["Measured on BaIn2Au2 (Pnma): volume 25.51 Å³/atom (293 K, diffraction)."], "notes_on_the_results": {"notes": ["The crystal lies 10 meV per atom above another structure of this formula, a measured one (COD 4308151) in space group Pnma. That structure has a formation energy of −0.658 eV per atom and 26.2 Å³ per atom, and is listed with 20 atoms in its primitive cell. On its own mesh of k-points, that structure's gap is zero in r²SCAN.", "No lower state came from starting with parallel spins."]}, "run_times": {"relaxation_and_ground_state": ["The learned potential PET-MAD, first guess at the structure, which DFT may not use (5 atoms): 13 s on 4 vCPUs (AMD EPYC).", "Our DFT code, r²SCAN single point, 5 runs (5 atoms): from 6 s (243 k-points, light settings) to 15 s (800 k-points) on 4 vCPUs (AMD EPYC), summing to 49 s.", "Our DFT code, r²SCAN relaxation (5 atoms, 288 k-points, 7 steps): 18 s on 4 vCPUs (AMD EPYC).", "Our DFT code, r²SCAN relaxation (5 atoms, 800 k-points, 5 steps): 10 s on 16 vCPUs (AMD EPYC).", "Our DFT code, r²SCAN single point with band energies (5 atoms, 400 k-points, bands at 153 k-points): 18 s on 4 vCPUs (AMD EPYC).", "Our DFT code, r²SCAN single point with density of states (5 atoms, 147 k-points, 1,176-point k-mesh for the density of states): 15 s on 4 vCPUs (AMD EPYC).", "Our DFT code, r²SCAN+SOC single point with density of states (5 atoms, 147 k-points, 1,176-point k-mesh for the density of states): 11 s on 16 vCPUs (AMD EPYC).", "Together these used 13 vCPU-minutes."]}}